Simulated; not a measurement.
{"formula": "Ga8BiAs7", "space_group": "F-43m", "property": "surface energy and band edges", "of": {"face": "(3 1 1)", "terminations": ["BiAs3, with 4 Ga at 0.44 Å beneath it as cut", "Ga, with 3 Ga at 0.15 Å beneath it as cut"]}, "method": {"name": "r²SCAN on a slab", "program": "dft"}, "notes": ["The cut breaks 9.1 Ga–As (2.45 to 2.49 Å) and 1.8 Ga–Bi (2.61 Å) bonds per nm², for the two new faces together.", "The slab's two sides differ, so its energy and stress are their means, and any pair of numbers is in the order of the terminations.", "The slab is bare and stoichiometric. A learned potential (PET-OMat) chose its cut.", "The values leave out spin–orbit coupling.", "The remaining notes are on the crystal's structure and ground state.", "Without spin–orbit coupling, the gap in r²SCAN of a compound of Pb, Bi or Po can be far wider than the real one, as it is in PbTe and Bi₂Te₃.", "With spin–orbit coupling a gap in r²SCAN is usually too narrow, so it needn't be nearer the real one than the gap without."], "caution": "Some of these results are doubtful; see the notes after them.", "values": {"mean_surface_energy_J_per_m2": null, "ionisation_energy_eV": null, "electron_affinity_eV": null}, "structure": {"cell": {"a": 11.507}, "sites": [["Ga", "16e", 0.1312, 0.1312, 0.1312], ["Ga", "16e", 0.6246, 0.6246, 0.6246], ["Bi", "4a", 0, 0, 0], ["As", "4b", 0.5, 0.5, 0.5], ["As", "24g", 0.0001, 0.25, 0.25]], "relaxed_in": "r²SCAN", "starting_structure": "an ordered model of a disordered alloy, made by putting other elements into a structure from the Materials Project or the Crystallography Open Database and relaxing it with the learned potential PET-OMat", "slab": {"atoms": 80, "thickness_A": 17.3, "surface_cell": {"a": 8.14, "b": 14.09, "gamma": 106.8}}}, "ground_state": {"method": "r²SCAN", "program": "dft", "energy_above_hull_meV_per_atom": 37, "magnetic_order": "none"}, "notes_on_the_results": {"notes": ["As cut, the slab seems to have an electric field inside, from a polar cut or from charge that passes between its sides, and it wasn't relaxed. Another termination of this face needn't have one. Such a field tilts a slab's levels, and makes its energy depend on its thickness. So its figures are unreliable, and none is given as a value."], "on_the_method": {"known_error": "None applies, since it gives no value."}}, "run_times": {"this_property": ["The learned potential PET-OMat, first guess at the structure, which DFT may not use (16 atoms): 13 s on 4 vCPUs (AMD EPYC).", "The learned potential PET-OMat, screening and relaxations of candidate slabs, 5 runs (at most 128 atoms): from 93 s (1 face) to 4.1 min (7 faces) on 16 vCPUs (AMD EPYC), summing to 12 min.", "r²SCAN single point, 35 runs: from 17 s (48 atoms, 4 k-points, cell with vacuum) to 8.8 min (96 atoms, 28 k-points, cell with vacuum) on 16 vCPUs (AMD EPYC), summing to 95 min.", "r²SCAN single point, 4 runs: from 47 s (16 atoms, 108 k-points) to 86 s (32 atoms, 40 k-points) on 4 vCPUs (AMD EPYC), summing to 4.0 min.", "r²SCAN single point, 3 runs (160 atoms, cell with vacuum): from 13 min (16 k-points) to 21 min (20 k-points) on 32 vCPUs (Intel Xeon), summing to 47 min.", "r²SCAN relaxation in a fixed cell, 6 runs (cell with vacuum): from 51 s (48 atoms, 6 k-points, 4 steps) to 9.3 min (160 atoms, 4 k-points, 9 steps) on 16 vCPUs (AMD EPYC), summing to 23 min.", "r²SCAN relaxation in a fixed cell (160 atoms, 12 k-points, cell with vacuum, 2 steps): 8.2 min on 32 vCPUs (AMD EPYC).", "r²SCAN single point with band energies, 2 runs (cell with vacuum): 3.1 min (80 atoms, 12 k-points, bands at 14 k-points) and 6.9 min (96 atoms, 8 k-points, bands at 17 k-points) on 16 vCPUs (AMD EPYC).", "r²SCAN single point with band energies (16 atoms, 4×4×4 k-mesh, bands at 1 k-point): 13 s on 4 vCPUs (AMD EPYC).", "r²SCAN single point with band energies (160 atoms, 20 k-points, bands at 14 k-points, cell with vacuum): 26 min on 32 vCPUs (Intel Xeon).", "HSE06 single point (16 atoms, 4×4×4 k-mesh): 36 s on 16 vCPUs (AMD EPYC).", "HSE06 single point with band energies (16 atoms, 4×4×4 k-mesh, bands at 2 k-points): 73 s on 16 vCPUs (AMD EPYC).", "HSE06 single point, 2 runs (cell with vacuum): 44 min (48 atoms, 4 k-points) and 89 min (64 atoms, 2 k-points) on 16 vCPUs (AMD EPYC).", "Together these used 117 vCPU-hours.", "These runs were for 10 cuts of its faces together."]}}